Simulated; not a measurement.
{"formula": "TmPt2Sn", "space_group": "P6_3/mmc", "property": "Bader charges", "method": {"name": "r²SCAN, with Bader's analysis of the density", "program": "our DFT code", "known_error": "In our tests on ten compounds of lanthanides with 4f in the core, our DFT code's charge on the lanthanide was 0.03 to 0.08 e higher than VASP's, and no other element's differed by more."}, "notes": ["A Bader charge is not an oxidation state: in a salt it's usually smaller, and in an alloy it also counts how the atoms share the space.", "Our own script averages the atoms' charges, and gives any maximum of the density on a bond between two like atoms of a non-metal or metalloid to those atoms.", "Electrons between the atoms, as in an electride, count as an atom's unless the density has a maximum there.", "The values leave out spin–orbit coupling.", "The remaining notes are on the crystal's structure and ground state.", "Tm is calculated as trivalent, with its 4f electrons held in the core, so their moment and levels are left out. Its PAW file is pslibrary's, regenerated with an added f projector that was set by agreement with VASP.", "The ground state's values with spin–orbit coupling are our DFT code's without it, plus the changes that VASP finds in r²SCAN, since our DFT code can't add it with our PAW files that hold 4f electrons in the core."], "caution": "The crystal's structure or ground state is in some doubt; see the notes after the results.", "structure": {"cell": {"a": 4.499, "c": 8.968}, "sites": [["Tm", "2c", "1/3", "2/3", 0.25], ["Pt", "4f", "1/3", "2/3", 0.5898], ["Sn", "2a", 0, 0, 0]], "relaxed_in": "r²SCAN", "starting_structure": "a calculated one from the Open Quantum Materials Database"}, "values": {"mean_charges_e": {"Tm": 1.78, "Pt": -1.22, "Sn": 0.66}, "mean_basin_volumes_Å3": {"Tm": 14.4, "Pt": 22.8, "Sn": 18.6}}, "ground_state": {"method": "r²SCAN", "program": "our DFT code", "energy_above_hull_meV_per_atom": 0, "magnetic_order_without_4f_moments": "none"}, "notes_on_the_results": {"notes": ["The remaining notes are on the crystal's structure and ground state.", "Learned potentials relaxed some other structures of this formula and put them higher, and DFT didn't calculate them, so one may still be lower."]}, "run_times": {"this_property": ["Our DFT code, r²SCAN single point with Bader charges (8 atoms, 726 k-points): 20 s on 4 vCPUs (AMD EPYC)."]}}